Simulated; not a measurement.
{"formula": "TbPtIn", "space_group": "P-62m", "property": "phonon-limited electrical resistivity", "method": {"name": "Harmonic phonons and their coupling to the electrons by linear response in r²SCAN, without spin–orbit coupling, and then the Boltzmann equation, whose result our own script scales to the converged plasma energy", "program": "our DFT code", "known_error": "In our tests it gave 0.35 to 1.6 times the measured resistivities of 37 compounds, and typically 0.85 times, but no crystal in those tests has 4f moments."}, "notes": ["The mesh of phonons stands for a supercell 12 Å wide. The electrons' smearing of 0.4 eV, with which the phonons were calculated, can hide a weak charge-density wave. For the sums over the Fermi surface, the phonons and their coupling were interpolated onto a much denser mesh.", "The resistivity that is given without an axis is the inverse of the conductivity's mean over directions, the mean free path is a mean too, and the plasma energy a root mean square.", "In our tests on 20 superconductors, λ in r²SCAN was typically 1.5 times the value inferred from experiment.", "The remaining notes are on the crystal's structure and ground state.", "Tb is calculated as trivalent, with its 4f electrons held in the core, so their moment and levels are left out. Its PAW file is pslibrary's, regenerated with an added f projector that was set by agreement with VASP.", "The ground state's values with spin–orbit coupling are our DFT code's without it, plus the changes that VASP finds in r²SCAN, since our DFT code can't add it with our PAW files that hold 4f electrons in the core."], "caution": "Some of these results are doubtful; see the notes after them.", "structure": {"cell": {"a": 7.642, "c": 3.861}, "sites": [["Tb", "3f", 0.4068, 0, 0], ["Pt", "1a", 0, 0, 0], ["Pt", "2d", "1/3", "2/3", 0.5], ["In", "3g", 0.7404, 0, 0.5]], "relaxed_in": "r²SCAN", "starting_structure": "a calculated one from the Materials Project"}, "values": {"resistivity_300K_microohm_cm": 49, "resistivity_by_axis_300K_microohm_cm": {"a": 76, "c": 29}, "resistivity_rise_300K_percent_per_K": 0.34, "resistivity_77K_microohm_cm": 10, "resistivity_of_8nm_wire_along_best_of_three_axes_300K_microohm_cm": 35, "current_weighted_mean_free_path_300K_nm": 4.4, "drude_lifetime_300K_fs": 6.8, "electronic_thermal_conductivity_by_wiedemann_franz_300K_W_per_m_K": 15, "plasma_energy_eV": 3.8, "plasma_energy_by_axis_eV": {"a": 3.1, "c": 5.0}, "root_mean_square_fermi_speed_1e6_m_per_s": 0.37, "states_of_both_spins_at_fermi_level_per_eV_per_atom": 0.92, "electron_phonon_coupling_lambda": 0.73, "transport_electron_phonon_coupling": 0.68, "phonon_energy_below_which_half_of_the_transport_coupling_lies_meV": 11, "phonon_energy_below_which_half_of_the_resistivity_at_77K_lies_meV": 10}, "ground_state": {"method": "r²SCAN", "program": "our DFT code", "energy_above_hull_meV_per_atom": 0, "magnetic_order_without_4f_moments": "none"}, "notes_on_the_results": {"notes": ["The density of states is averaged over much less than 0.1 eV, and a mean over that range differs from it.", "In μΩ cm, the resistivity is 1207 times the transport coupling, λ_tr, over the square of the plasma energy in eV, times 0.98 for how fully 300 K excites the phonons, and times 0.90 for the rest: the current favours the states that scatter least, and the bands change within kT of the Fermi level. The rise with temperature and the value at 77 K are by Ziman's formula, which at 77 K lay 10 to 80% above the full Boltzmann equation in our tests.", "The wire is a square one along c, the best of three directions at right angles, whose walls scatter every electron diffusely. Wires in other directions may differ: in our two tests on cubic metals, they gave up to 7% more in NiAl, and about twice as much in ReO₃.", "The mean free path isn't scaled to the converged plasma energy, and its convergence with the mesh for the Fermi surface wasn't checked. With an eighth of the points on the mesh for the Fermi surface, the resistivity comes out 1% higher, and the wire's differs by 2%. The full mesh's density of states is within 3% of the converged one. The phonons' own mesh wasn't refined. At q = (0, 0, 0.5) and q = (0.5, 0, 0.5) in the reciprocal axes of the cell that is given, where a distortion would double the primitive cell, the phonons are merely interpolated, so an instability there could be missed.", "The Fermi level lies on a narrow peak, where the density of states is 45% above its mean over about 0.2 eV either way. The smeared phonons don't feel that peak, and scattering would wash it out, so λ may be too high. The 4f moments of Tb, which would scatter the carriers too, are left out. Spin–orbit coupling is left out, which may matter with Pt.", "The remaining notes are on the crystal's structure and ground state.", "Learned potentials relaxed some other structures of this formula and put them higher, and DFT didn't calculate them, so one may still be lower."]}, "run_times": {"this_property": ["Our DFT code, r²SCAN single point, 2 runs (9 atoms): 13 s (54 k-points) and 35 s (637 k-points) on 4 vCPUs (Intel Xeon).", "Our DFT code, r²SCAN relaxation (9 atoms, 250 k-points, 6 steps): 43 s on 4 vCPUs (Intel Xeon).", "Our DFT code, r²SCAN relaxation (9 atoms, 637 k-points, 7 steps): 25 s on 16 vCPUs (Intel Xeon).", "Our DFT code, r²SCAN DFPT electron–phonon coupling with its ground state, Boltzmann resistivity and Eliashberg equations (9 atoms, 324 k-points, 12-point q-mesh, 6,144-point fine k- and q-mesh): 9.6 min on 60 vCPUs (AMD EPYC).", "Together these used 9.8 vCPU-hours."]}}